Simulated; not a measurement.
{"formula": "Ca8MgZn2", "space_group": "C2/m", "property": "plasma frequency and Fermi velocity", "method": {"name": "r²SCAN", "program": "The DFT code and BoltzTraP2 26.3.1", "known_error": "In our tests on 28 metals, its plasma frequencies missed the measured ones by 13% in the median and were mostly too high, most of all in the magnets Fe and FeSn, at 1.7 and 2.6 times the measured."}, "notes": ["BoltzTraP2 interpolated the bands from 3727 irreducible k-points. The sums over the Fermi surface are at 300 K, without spin–orbit coupling. The plasma frequency is Drude's, unscreened. All electrons are taken to have one mean free path λ, which isn't calculated. Correlations that make electrons heavier are left out.", "These are the figures of the magnetic order that is given, and can change much with that order.", "The remaining notes are on the crystal's structure and ground state.", "r²SCAN can give a metal moments that are too large, or that the real one lacks, and can choose the wrong order."], "values": {"plasma_frequency_eV": 2.54, "rms_fermi_velocity_1e5_m_per_s": 3.41, "resistivity_times_mean_free_path_1e-16_ohm_m2": 28.8, "lowest_plasma_frequency_eV": 2.25, "highest_plasma_frequency_eV": 2.88, "resistivity_times_mean_free_path_along_best_axis_1e-16_ohm_m2": 24.9, "resistivity_times_mean_free_path_along_worst_axis_1e-16_ohm_m2": 32.8, "spin_polarisation_of_current_percent": 24}, "structure": {"cell": {"a": 18.617, "b": 3.984, "c": 10.56, "beta": 102.7}, "sites": [["Ca", "4i", 0.1617, 0, 0.5127], ["Ca", "4i", 0.1718, 0, 0.9096], ["Ca", "4i", 0.3556, 0, 0.8029], ["Ca", "4i", 0.4717, 0, 0.3092], ["Mg", "2a", 0, 0, 0], ["Zn", "4i", 0.2745, 0, 0.2684]], "relaxed_in": "r²SCAN", "starting_structure": "a calculated one from the Alexandria database"}, "ground_state": {"method": "r²SCAN", "program": "dft", "energy_above_hull_meV_per_atom": 42, "magnetic_order": "ferromagnetic", "kind_of_order_is_decided_in_this_method": false}, "notes_on_the_results": {"notes": ["The plasma frequency is 2.88 eV along b, 2.43 at 7° from the normal to the ab plane and 2.25 at 7° from a, with a root mean square of 2.54.", "The resistivity times λ is 24.9 × 10⁻¹⁶ Ω m² along b, 29.9 at 5° from the normal to the ab plane and 32.8 at 5° from a, with a harmonic mean of 28.8.", "The mean plasma frequency is 2.00 eV for the majority spin and 1.56 eV for the minority spin, which add in squares. In these sums the two spins have 0.44 and 0.30 states per eV and atom, with root-mean-square velocities of 3.49 and 3.31 × 10⁵ m/s. With one relaxation time, the current's spin polarisation is 24%, in favour of the majority spin."]}, "run_times": {"this_property": ["r²SCAN single point with band energies, 13 runs (11 atoms, 300 k-points, spin-polarised): from 68 s (bands at 320 k-points) to 2.4 min (bands at 932 k-points) on 16 vCPUs (AMD EPYC), summing to 21 min.", "BoltzTraP2, band interpolation and Boltzmann transport, 4 runs (11 atoms): from 4 s (17 bands, 60 irreducible k-points) to 11 s (17 bands, 1,231 irreducible k-points) on 4 vCPUs (AMD EPYC), summing to 23 s.", "BoltzTraP2, band interpolation and Boltzmann transport (11 atoms, 18 bands, 3,727 irreducible k-points): 75 s on 32 vCPUs (AMD EPYC).", "Together these used 6.2 vCPU-hours."]}}